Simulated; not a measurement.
{"formula": "CaLaCuAu", "space_group": "F-43m", "property": "Bader charges", "method": {"name": "r²SCAN, with Bader's analysis of the density", "program": "our DFT code", "known_error": "In our tests on over 100 crystals, our DFT code's and VASP's mean charges of an element differed by 0.01 e in the median, and by about 0.3 e at most, in perchlorates, where our DFT code's match a calculation with all the electrons."}, "notes": ["A Bader charge is not an oxidation state: in a salt it's usually smaller, and in an alloy it also counts how the atoms share the space.", "Our own script averages the atoms' charges, and gives any maximum of the density on a bond between two like atoms of a non-metal or metalloid to those atoms.", "Electrons between the atoms, as in an electride, count as an atom's unless the density has a maximum there.", "The values leave out spin–orbit coupling."], "values": {"mean_charges_e": {"Ca": 1.34, "La": 1.37, "Cu": -1.05, "Au": -1.65}, "mean_basin_volumes_Å3": {"Ca": 14.3, "La": 23.4, "Cu": 25.8, "Au": 33.3}}, "structure": {"cell": {"a": 7.29}, "sites": [["Ca", "4a", 0, 0, 0], ["La", "4b", 0.5, 0.5, 0.5], ["Cu", "4c", 0.25, 0.25, 0.25], ["Au", "4d", 0.75, 0.75, 0.75]], "relaxed_in": "r²SCAN", "starting_structure": "a calculated one from the Alexandria database"}, "ground_state": {"method": "r²SCAN", "program": "our DFT code", "energy_above_hull_meV_per_atom": 60, "magnetic_order": "none"}, "run_times": {"this_property": ["Our DFT code, r²SCAN single point with Bader charges (4 atoms, 13×13×13 k-mesh): 13 s on 4 vCPUs (AMD EPYC)."]}}